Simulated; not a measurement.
{"material": "amorphous Ta₈₀Hf₁₃Si₇ oxide", "nominal_atomic_percent": {"Hf": 3.82, "O": 70.59, "Si": 2.06, "Ta": 23.53}, "how_its_cells_were_made": "The learned potential PET-MAD-S 1.6 cooled 6 melts of about 102 atoms (starting temperature 4100 to 4400 K) at 89 to 96 K/ps, with its pressure corrected to DFT's, to 45% of their starting temperature, and then to 300 K in a few ps. VASP, in r²SCAN+rVV10 without spin, then relaxed each glass's atoms and volume at 0 K. Springs kept the hot anions from pairing. So fast a quench leaves more disorder than a real glass has, and the composition may really crystallise or unmix.", "cell": "Number 3 of 6. One cell's values scatter about the glass's.", "atoms_in_the_cell": {"Hf": 4, "O": 72, "Si": 2, "Ta": 24}, "structure": {"method": "A learned potential's quench, last relaxed in r²SCAN+rVV10 by our DFT code.", "cubic_cell_side_angstrom": 11.233, "positions_angstrom": {"Hf": [[2.35, 10.83, 3.13], [0.72, 1.69, 5.17], [1.75, 5.27, 5.92], [9.6, 0.68, 7.69]], "O": [[9.86, 9.17, 2.58], [5.31, 10.14, 7.76], [2.41, 8.81, 4.16], [1.08, 1.41, 3.09], [3.35, 3.67, 2.43], [11.05, 8.55, 10.61], [7.3, 4.33, 2.46], [0.71, 4.01, 1.97], [9.56, 5.62, 0.72], [6.09, 9.75, 1.81], [9.95, 1.62, 9.46], [10.2, 11.11, 0.47], [9.05, 10.22, 6.35], [2.56, 10.29, 7.17], [7.29, 2.14, 0.4], [11.05, 3.76, 10.77], [7.37, 7.52, 2.73], [0.17, 7.08, 2.0], [4.14, 4.43, 9.02], [5.1, 7.98, 3.48], [4.85, 6.11, 1.94], [2.85, 3.25, 11.2], [0.35, 6.45, 4.91], [5.26, 3.45, 4.29], [10.21, 0.56, 4.54], [4.19, 1.67, 7.56], [0.34, 6.0, 10.16], [5.48, 4.07, 0.21], [9.59, 2.41, 1.54], [6.75, 5.48, 7.97], [6.93, 6.9, 0.48], [4.22, 10.51, 3.56], [9.3, 5.97, 3.29], [0.29, 8.9, 7.51], [1.01, 1.54, 0.32], [11.01, 9.14, 4.77], [4.61, 6.7, 6.78], [9.73, 4.2, 8.21], [5.0, 1.93, 10.08], [8.29, 4.47, 5.91], [8.22, 1.99, 7.23], [7.43, 7.9, 6.6], [3.75, 10.06, 9.89], [2.51, 0.99, 9.34], [6.05, 3.53, 6.58], [5.56, 0.85, 5.07], [9.78, 7.35, 8.52], [7.23, 9.9, 4.4], [5.3, 8.64, 5.71], [7.24, 8.67, 8.86], [0.88, 5.92, 7.79], [9.37, 10.26, 8.86], [4.74, 7.7, 9.15], [5.98, 1.43, 2.46], [6.51, 6.03, 4.72], [2.22, 7.97, 9.61], [2.3, 5.73, 0.64], [3.2, 0.9, 1.79], [1.55, 10.98, 4.99], [8.0, 2.6, 4.07], [1.31, 9.89, 1.66], [3.53, 4.2, 6.39], [1.62, 3.38, 8.57], [2.39, 7.73, 6.34], [4.15, 8.17, 0.4], [8.23, 0.2, 2.84], [7.11, 3.34, 9.38], [8.89, 8.08, 4.68], [2.84, 1.87, 5.01], [0.78, 3.67, 5.49], [3.07, 5.96, 4.46], [0.09, 1.11, 6.94]], "Si": [[3.69, 8.47, 10.12], [6.24, 2.85, 10.65]], "Ta": [[10.89, 9.5, 0.99], [5.76, 8.33, 7.67], [10.47, 1.82, 11.22], [3.92, 4.79, 1.09], [8.82, 8.81, 7.86], [4.51, 2.27, 5.64], [9.26, 10.25, 4.34], [5.96, 11.03, 3.33], [0.17, 4.44, 8.98], [1.35, 9.29, 5.93], [10.5, 7.33, 3.75], [5.68, 7.91, 1.55], [7.86, 1.97, 2.29], [6.98, 4.15, 4.56], [3.71, 11.12, 8.29], [2.07, 2.34, 1.74], [3.74, 7.6, 4.88], [0.38, 5.45, 0.91], [0.46, 7.64, 9.0], [4.99, 4.99, 7.47], [6.92, 7.89, 4.66], [7.92, 3.81, 7.68], [3.3, 2.68, 9.47], [8.07, 5.91, 1.75]]}}, "density": {"method": "The volume that VASP's r²SCAN+rVV10 gave after the learned potential's quench.", "known_error": "It was 4% from the measured density (root mean square) in 45 oxide glasses and dense films.", "g_per_cm3": 7.34}, "thermal_conductivity": {"method": "Calculated by the harmonic theory of Allen and Feldman, in r²SCAN+rVV10 without spin, by our plane-wave PAW DFT code. That relaxed the cell's atoms again at its volume, to 0.003 eV/Å, and found its force constants by perturbation theory, at 500 eV and Γ. They were interpolated to 4×4×4 wavevectors, with the long-ranged forces of the Born charges. A mode's diffusivity sums its couplings to the others by the heat flux, and we gave that sum's delta function a Gaussian's standard deviation of 1.1 meV, which is four spacings of the lower half of the modes. The modes have Bose–Einstein statistics, and the structure is frozen at every temperature. Anharmonicity, the long free paths of sound waves, any electrons' heat and a film's interfaces are left out.", "known_error": "It usually reads low, and it failed its check on films. For about 55 bulk oxide glasses at room temperature, it gave a median 0.8 of the measured value, and 0.65 to 1.1 for eight in ten. About a quarter of those were measured as diffusivities, which we multiplied by our own heat capacities. For 19 oxide and nitride films the median was 0.8 too, but that range was 0.5 to 1.6, and it predicted the changes between one laboratory's films no better than assuming none. In–Zn and In–Ga–Zn oxides read 0.45 to 0.75, and no oxide of Hf or Zr could be checked. Other temperatures are nearly unchecked, and the cold values can be much lower still, as Si₃N₄'s was at 100 K.", "at_300_k_w_per_m_k": 0.645, "along_x_y_and_z_at_300_k_w_per_m_k": [0.665, 0.659, 0.611], "by_temperature_w_per_m_k": {"100 K": 0.345, "150 K": 0.455, "200 K": 0.536, "250 K": 0.598, "300 K": 0.645, "400 K": 0.708, "500 K": 0.747, "600 K": 0.771}}, "dielectric_response": {"method": "Perturbation theory in r²SCAN+rVV10 by our DFT code, on a shifted 2×2×2 mesh, with the ions' part from the harmonic modes at Γ. One soft mode can dominate that part in a cell.", "known_error": "These weren't themselves checked against measurements. In 356 oxide cells both constants were a median 2% above those of a method in VASP, whose static constant erred by about 25% against measured oxides. That one was 1.6 to 1.8 times too high for five of nine films with much La or Zr, and only 0.4 to 0.6 of the four highest measured constants, those of Nb₂O₅, SrTa₂O₆, LaLuO₃ and a bismuth borate.", "electronic_dielectric_constant": 4.08, "static_dielectric_constant": 16.7, "mean_born_charges_e": {"Hf": 5.33, "O": -2.39, "Si": 4.29, "Ta": 5.92}}, "run_times": ["r²SCAN+rVV10 relaxation, perturbation theory with a field and Allen–Feldman sums in our DFT code (102 atoms): 884 s on 16 vCPUs (AMD EPYC)."]}